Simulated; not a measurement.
{"formula": "Li6Eu2P5", "space_group": "I4/mmm", "property": "magnetic ground state among collinear orders", "method": {"name": "r²SCAN", "program": "dft", "known_error": "On compounds whose moments are Eu's in our tests, it told rightly whether a magnet has a net moment or is an antiferromagnet in 40 of 65, gave a net moment to 25 of the 51 antiferromagnets, and gave moments to all 6 that have no magnetic order. Its competing phases and elements may have used any of our builds. Put on one zero, their energies agreed within 0.13 meV per atom in nine of ten, but about one magnetic run in fifty ended in another state."}, "notes": ["The moments are spins alone, and a site's is that within a sphere whose radius is about 0.4 of its atom's shortest bond.", "A label such as P1 counts that element's sites, in the structure's order.", "The polarisation is averaged over about 0.1 eV.", "Eu's filled 4f levels lie too high, and can add states of one spin at the Fermi level, so the polarisation may be far too large.", "r²SCAN puts Eu's filled 4f levels too high, which narrows the gap of a compound of divalent Eu or closes it, and its volume can be 5% too small. It also binds trivalent Eu too weakly, by about 0.6 eV for each Eu atom beyond its usual error, in our test against measurement.", "r²SCAN can choose the wrong magnetic order in a metal."], "caution": "Some of these results are doubtful; see the notes after them.", "values": {"magnetic_order": "ferromagnetic", "kind_of_order_is_decided_in_this_method": false, "net_moment_μB_per_formula_unit": 13.13, "magnetisation_T": 0.68, "site_moments_μB": {"Eu": 6.7, "P1": -0.04, "P2": -0.07, "P3": -0.07}, "spin_polarisation_at_fermi_level_percent": 57, "list_of_orders": [{"order": "parallel spins", "energy_meV_per_magnetic_atom": 0}, {"order": "spins opposed in none of the Eu–Eu pairs at 4.13 Å, none at 6.28 Å and all at 7.63 Å", "energy_meV_per_magnetic_atom": 0.1}, {"order": "spins opposed in none of the Eu–Eu pairs at 4.13 Å, all at 6.28 Å and all at 7.63 Å", "energy_meV_per_magnetic_atom": 0.6}, {"order": "spins opposed in none of the Eu–Eu pairs at 4.13 Å, all at 6.28 Å and none at 7.63 Å", "energy_meV_per_magnetic_atom": 0.7}, {"order": "spins opposed in all of the Eu–Eu pairs at 4.13 Å, half at 6.28 Å and all at 7.63 Å", "energy_meV_per_magnetic_atom": 8.7}]}, "structure": {"cell": {"a": 4.134, "c": 26.373}, "sites": [["Li", "4d", 0, 0.5, 0.25], ["Li", "8g", 0, 0.5, 0.0489], ["Eu", "4e", 0, 0, 0.1446], ["P", "2a", 0, 0, 0], ["P", "4e", 0, 0, 0.3057], ["P", "4e", 0, 0, 0.3899]], "relaxed_in": "r²SCAN", "starting_structure": "a guess, made by putting other elements into another crystal's structure, and relaxing or resizing it with learned potentials"}, "ground_state": {"method": "r²SCAN", "program": "dft", "energy_above_hull_meV_per_atom": 0}, "notes_on_the_results": {"notes": ["By their coarse meshes of k-points, the list's energies can be several meV off.", "The magnetic order is undecided, since the lowest states are too close to rank with confidence. One of them has opposed spins and no net moment, and the values are for another.", "This is the lowest state found from nine collinear starts. The list's distances and energies, per Eu, are from rougher runs with fewer k-points, on the structure relaxed from parallel spins. With the full k-points, and relaxed only where that promised a gain, the best other state lies 0.2 meV per Eu higher. The list leaves out further states, from +8.2 up.", "It isn't a half-metal: the minority spin has a gap of 0.54 eV, but the Fermi level lies 0.11 eV below it."]}}